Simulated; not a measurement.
{"formula": "YNiGe", "space_group": "Pnma", "property": "relaxed structure and formation energy", "method": {"name": "r²SCAN", "program": "dft", "known_error": "On alloys and other crystals with few anions or none in our tests, it missed measured formation enthalpies by 0.05 eV per atom and volumes by 1.5% on average. Its competing phases and elements may have used one too. Put on one zero, their energies agreed within 0.13 meV per atom in nine of ten, but about one magnetic run in fifty ended in another state."}, "notes": ["A learned potential took the relaxation's first steps, and DFT finished it. No distortion of lower symmetry was looked for, except any that an order of spins or orbitals brings, so the crystal may be unstable against one.", "The hull is built from a list of measured and predicted phases of these elements, in the same method. Most of those were relaxed by a learned potential and then loosely by DFT, which in a few left the potential's cell as it was.", "In our tests the cohesive energies of 22 transition metals missed by 0.4 eV per atom on average, and a compound carries its elements' errors in proportion.", "The states at the Fermi level are averaged over about 0.1 eV.", "The formation energy is relative to hcp Y (ferromagnetic in r²SCAN, unlike the real metal; the moments lower it by about 40 meV per atom), ferromagnetic fcc Ni and diamond Ge."], "structure": {"cell": {"a": 6.933, "b": 4.208, "c": 7.252}, "sites": [["Y", "4c", 0.0076, 0.25, 0.2074], ["Ni", "4c", 0.3089, 0.25, 0.9191], ["Ge", "4c", 0.1978, 0.25, 0.5888]], "relaxed_in": "r²SCAN", "before_relaxation": {"source": "a calculated one from the Materials Project", "space_group": "Pnma", "cell": {"a": 6.922, "b": 4.206, "c": 7.253}, "sites": [["Y", "4c", 0.0076, 0.25, 0.2072], ["Ni", "4c", 0.3087, 0.25, 0.9193], ["Ge", "4c", 0.1976, 0.25, 0.5886]]}}, "values": {"formation_energy_eV_per_atom": -0.831, "energy_above_hull_meV_per_atom": 0, "cohesive_energy_eV_per_atom": 5.05, "band_gap_eV": 0.0, "states_at_fermi_level_per_eV_per_atom": 0.54, "unenhanced_sommerfeld_coefficient_mJ_per_K2_per_mol_of_atoms": 1.26, "density_g_per_cm3": 6.91, "volume_Å3_per_atom": 17.63, "magnetic_order": "none", "dimensions_of_bonding": 3, "is_polar": false, "nearest_neighbours_Å": {"Ni–Ge": 2.44, "Y–Ni": 2.9}, "neighbours": {"Y": "6 Ni at 2.90 to 3.18 Å, 6 Ge (2 at 2.94, 1 at 3.04 and 3 at 3.06 Å) and 4 Y (2 at 3.52 and 2 at 3.67 Å)", "Ni": "4 Ge (2 at 2.44, 1 at 2.52 and 1 at 2.70 Å) and 6 Y at 2.90 to 3.18 Å", "Ge": "4 Ni (2 at 2.44, 1 at 2.52 and 1 at 2.70 Å) and 6 Y (2 at 2.94, 1 at 3.04 and 3 at 3.06 Å)"}, "shortest_distances_of_other_pairs_Å": {"Ni–Ni": 3.58, "Ge–Ge": 3.69}, "lowest_mixture_of_other_formulas": [{"formula": "Y3Ni2Ge3", "space_group": "Cmcm", "share_of_atoms": 0.8, "formation_energy_eV_per_atom": -0.875, "structure_is_by_analogy": true}, {"formula": "YNi4Ge", "space_group": "Cmmm", "share_of_atoms": 0.2, "formation_energy_eV_per_atom": -0.48, "structure_is_by_analogy": true}], "energy_above_that_mixture_meV_per_atom": -35}, "notes_on_the_results": {"notes": ["Learned potentials relaxed some other structures of this formula and put them higher, and DFT didn't calculate them, so one may still be lower. The nearest are in space groups Imm2 and P6_3/mmc, and are estimated to lie about 10 and 25 meV per atom higher.", "The relaxed crystal is itself among the listed phases, one from the Materials Project, and the Materials Project or the COD lists a sample in its space group.", "No lower state came from starting with parallel or opposed spins."]}, "run_times": {"relaxation_and_ground_state": ["r²SCAN single point, 9 runs: from 16 s (12 atoms, 160 k-points, light settings) to 2.8 min (24 atoms, 80 k-points, spin-polarised, light settings) on 4 vCPUs, summing to 8.0 min.", "r²SCAN single point, 2 runs (12 atoms, 160 k-points, spin-polarised, light settings): 12 to 13 s each on 16 vCPUs.", "r²SCAN relaxation (12 atoms, 180 k-points, 5 steps): 24 s on 4 vCPUs (AMD EPYC 9R45).", "r²SCAN single point with band energies (12 atoms, 224 k-points, bands at 206 k-points): 24 s on 4 vCPUs (AMD EPYC 9R45).", "Together these used 42 vCPU-minutes."]}}